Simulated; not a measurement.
{"formula": "KUPuCl6", "space_group": "P-31c", "property": "relaxed structure and formation energy", "method": {"name": "r²SCAN+U (U = 1 eV on uranium and 1 eV on Pu)", "program": "dft", "known_error": "On 18 oxides and halides of Np and Pu in our tests, each left out of the fit of its elements' energies, it missed measured formation enthalpies by 0.04 eV per atom on average, but, partly against estimated enthalpies, it put some halides 0.05 to 0.27 too low."}, "notes": ["A learned potential took the relaxation's first steps, and DFT finished it. No distortion of lower symmetry was looked for, except any that an order of spins or orbitals brings, so the crystal may be unstable against one.", "The values with spin–orbit coupling rest on a further run, with no atom moved and the spins started along c. All the others leave it out.", "The hull is built from a list of measured and predicted phases of these elements, in the same method. Most of those were relaxed by a learned potential and then loosely by DFT, which in a few left the potential's cell as it was.", "The energies of the metals with a U, and of O₂, F₂ and Cl₂, each have a shift that is fitted to measured formation enthalpies.", "The density takes Pu's mass number as 244.", "The formation energy is relative to bcc K, uranium's fitted energy, Pu's fitted energy and Cl₂'s fitted energy.", "Our list of phases has no other structure of this formula, so none was compared.", "The moments on uranium and plutonium are the spins alone, without the orbital moment, which opposes the spin and is usually as large or larger. The real moments on uranium and plutonium, and their order, may be quite different, or they may vanish. With five 5f electrons plutonium's real moment is about 1 μB at most, and with six it is zero, so a larger spin here doesn't mean a larger real moment.", "Uranium and plutonium have no stable isotopes, so this crystal is radioactive.", "Its two gaps alone don't show whether spin–orbit coupling has inverted the bands.", "The formation energy isn't corrected for spin–orbit coupling.", "In our tests on UO₂, CeO₂ and CeF₃, the gap in r²SCAN+U was about 1 to 3 eV too narrow (against the measured gaps in Chen and Kaltsoyannis, J. Phys. Chem. C 126, 11426, 2022; Lukens et al., Chemical Science, 2023; and Itoh et al., Journal of Luminescence, 2009).", "With spin–orbit coupling a gap in r²SCAN+U is usually too narrow, unless the bands are inverted, so it needn't be nearer the real one than the gap without.", "r²SCAN+U can choose the wrong magnetic order, or give one to a crystal that really has none."], "caution": "Some of these results are doubtful; see the notes after them.", "structure": {"cell": {"a": 7.398, "c": 13.001}, "sites": [["K", "2b", 0, 0, 0], ["U", "2c", "1/3", "2/3", 0.25], ["Pu", "2d", "2/3", "1/3", 0.25], ["Cl", "12i", 0.0087, 0.3641, 0.1322]], "relaxed_in": "r²SCAN+U (U = 1 eV on uranium and 1 eV on Pu)", "before_relaxation": {"source": "a calculated one from the Alexandria database", "space_group": "P-31c", "cell": {"a": 7.192, "c": 13.896}, "sites": [["K", "2b", 0, 0, 0], ["U", "2c", "1/3", "2/3", 0.25], ["Pu", "2d", "2/3", "1/3", 0.25], ["Cl", "12i", 0.0044, 0.3664, 0.1363]]}}, "values": {"formation_energy_eV_per_atom": -2.258, "energy_above_hull_meV_per_atom": 63, "band_gap_eV": 0.95, "gap_is_direct": true, "least_direct_gap_eV": 0.95, "density_g_per_cm3": 3.95, "volume_Å3_per_atom": 34.24, "magnetic_order": "ferromagnetic", "kind_of_order_is_decided_in_this_method": false, "net_moment_μB_per_formula_unit": 9.0, "band_gap_with_spin_orbit_eV": 0.65, "dimensions_of_bonding": 3, "is_polar": false, "nearest_neighbours_Å": {"U–Cl": 2.78, "Pu–Cl": 2.87, "K–Cl": 3.17}, "neighbours": {"K": "6 Cl at 3.17 Å [KCl₆ octahedron, angles 87 to 93°]", "U": "6 Cl at 2.78 Å [UCl₆ octahedron, angles 83 to 93°]", "Pu": "6 Cl at 2.87 Å [PuCl₆ octahedron, angles 80 to 94°]", "Cl": "1 U at 2.78 Å, 1 Pu at 2.87 Å and 1 K at 3.17 Å"}, "lowest_mixture_of_other_formulas": [{"formula": "KUCl4", "space_group": "Pnma", "share_of_atoms": 0.444, "formation_energy_eV_per_atom": -2.308, "structure_is_from": "our own calculations"}, {"formula": "Pu2Cl5", "space_group": "C2/c", "share_of_atoms": 0.389, "formation_energy_eV_per_atom": -2.451, "structure_is_from": "OQMD"}, {"formula": "K2UCl5", "space_group": "Pnma", "share_of_atoms": 0.148, "formation_energy_eV_per_atom": -2.305, "structure_is_from": "the Materials Project"}, {"formula": "U", "share_of_atoms": 0.018}], "energy_above_that_mixture_meV_per_atom": 63}, "notes_on_the_results": {"notes": ["Through its 6 Cl, U shares edges with 3 Pu. Through its 6 Cl, Pu shares edges with 3 U. That count leaves out K.", "The lowest calculated mixture of competing phases rests on the fitted energy of U, with which that metal's compounds can be off by 1 eV for each of its atoms. Alloys and other metal-rich compounds of U are left out in r²SCAN+U, and one of them might lower the mixture.", "The magnetic order is undecided, since the lowest states are too close to rank with confidence.", "Occupations of the f shells' natural orbitals, out of 1 for each spin, with U = 1 eV on Pu and 1 eV on uranium: U, majority 1.00 × 2, 0.99, 0.05 × 3, 0.00 and minority 0.04, 0.03 × 2, 0.01 × 3, 0.00; Pu, majority 0.99 × 3, 0.98, 0.95 × 2, 0.03 and minority 0.02, 0.01 × 5, 0.00. These 5f orbitals are found without spin–orbit coupling, which would mix them, so the real states are combinations of them.", "The electrons with a U may settle in several states, and this is the lowest that a search found in this cell.", "The band gap is direct, at M. Both edges of the gap belong to the majority spin."]}, "run_times": {"relaxation_and_ground_state": ["The learned potential PET-OMat, first guess at the structure, which DFT may not use (18 atoms): 11 s on 4 vCPUs (AMD EPYC).", "r²SCAN+U single point, 9 runs (18 atoms, spin-polarised): from 19 s (12 k-points, light settings) to 87 s (32 k-points) on 4 vCPUs (AMD EPYC), summing to 6.2 min.", "r²SCAN+U single point, 13 runs (spin-polarised): from 20 s (36 atoms, 16 k-points, light settings) to 3.8 min (18 atoms, 96 k-points) on 16 vCPUs, summing to 23 min.", "r²SCAN+U search for the lowest filling of the orbitals, 2 runs (18 atoms, 2×2×2 k-mesh, spin-polarised, light settings): 19 to 66 s each on 4 vCPUs (AMD EPYC).", "r²SCAN+U single point, with its SCF unconverged, 2 runs (18 atoms, 32 k-points, spin-polarised): 5.2 to 5.5 min each on 4 vCPUs (AMD EPYC).", "r²SCAN+U relaxation (18 atoms, 48 k-points, spin-polarised, 7 steps): 3.2 min on 16 vCPUs (Intel Xeon).", "r²SCAN+U single point with band energies, 3 runs (18 atoms, spin-polarised): from 26 s (75 k-points, bands at 6 k-points) to 43 s (32 k-points, bands at 11 k-points) on 16 vCPUs, summing to 1.8 min.", "r²SCAN+U+SOC single point with band energies, 2 runs (18 atoms, 32 k-points): 8.3 min (bands at 11 k-points) and 23 min (with a search for the band edges over many further k-points) on 16 vCPUs (Intel Xeon).", "Together these used 17 vCPU-hours."]}}